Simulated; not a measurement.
{"formula": "Ni4ZnSi", "space_group": "C2/m", "property": "relaxed structure and formation energy", "method": {"name": "r²SCAN", "program": "dft", "known_error": "On alloys and other crystals with few anions or none in our tests, it missed measured formation enthalpies by 0.05 eV per atom and volumes by 1.5% on average. Its competing phases and elements may have used any of our builds. Put on one zero, their energies agreed within 0.13 meV per atom in nine of ten, but about one magnetic run in fifty ended in another state."}, "notes": ["A learned potential took the relaxation's first steps, and DFT finished it. No distortion of lower symmetry was looked for, except any that an order of spins or orbitals brings, so the crystal may be unstable against one.", "The hull is built from a list of measured and predicted phases of these elements, in the same method. Most of those were relaxed by a learned potential and then loosely by DFT, which in a few left the potential's cell as it was.", "In our tests the cohesive energies of 22 transition metals missed by 0.4 eV per atom on average, and a compound carries its elements' errors in proportion.", "The states at the Fermi level are averaged over about 0.1 eV.", "A label such as Ni1 counts that element's sites, in the structure's order.", "The formation energy is relative to ferromagnetic fcc Ni, hcp Zn and diamond Si.", "Our list of phases has no other structure of this formula, so none was compared."], "values": {"formation_energy_eV_per_atom": -0.284, "energy_above_hull_meV_per_atom": 92, "cohesive_energy_eV_per_atom": 4.41, "band_gap_eV": 0.0, "states_at_fermi_level_per_eV_per_atom": 0.53, "unenhanced_sommerfeld_coefficient_mJ_per_K2_per_mol_of_atoms": 1.24, "density_g_per_cm3": 8.32, "volume_Å3_per_atom": 10.91, "magnetic_order": "none", "dimensions_of_bonding": 3, "is_polar": false, "nearest_neighbours_Å": {"Ni–Si": 2.3, "Ni–Zn": 2.46}, "neighbours": {"Ni1": "2 Si at 2.37 Å, 7 Ni at 2.50 to 2.59 Å and 3 Zn (2 at 2.55 and 1 at 2.62 Å)", "Ni2": "3 Si (2 at 2.30 and 1 at 2.78 Å), 7 Ni at 2.43 to 2.59 Å and 2 Zn at 2.46 Å", "Zn": "10 Ni (4 at 2.46, 4 at 2.55 and 2 at 2.62 Å) and 2 Zn at 2.59 Å [cuboctahedron]", "Si": "10 Ni (4 at 2.30, 4 at 2.37 and 2 at 2.78 Å) and 2 Si at 2.59 Å"}, "shortest_distances_of_other_pairs_Å": {"Zn–Si": 3.18}, "lowest_mixture_of_other_formulas": [{"formula": "Ni3Si", "space_group": "Pm-3m", "share_of_atoms": 0.667, "formation_energy_eV_per_atom": -0.437, "structure_is_from": "the Materials Project"}, {"formula": "NiZn", "space_group": "P4/mmm", "share_of_atoms": 0.333, "formation_energy_eV_per_atom": -0.254, "structure_is_from": "the Materials Project"}], "energy_above_that_mixture_meV_per_atom": 92}, "structure": {"cell": {"a": 8.595, "b": 2.589, "c": 6.357, "beta": 112.21}, "sites": [["Ni", "4i", 0.3294, 0, 0.1848], ["Ni", "4i", 0.3491, 0, 0.654], ["Zn", "2a", 0, 0, 0], ["Si", "2c", 0, 0, 0.5]], "relaxed_in": "r²SCAN", "before_relaxation": {"source": "a calculated one from the Alexandria database", "space_group": "C2/m", "cell": {"a": 8.711, "b": 2.628, "c": 6.434, "beta": 112.31}, "sites": [["Ni", "4i", 0.3285, 0, 0.1863], ["Ni", "4i", 0.3505, 0, 0.6527], ["Zn", "2a", 0, 0, 0], ["Si", "2c", 0, 0, 0.5]]}}, "notes_on_the_results": {"notes": ["No lower state came from starting with parallel spins."]}, "run_times": {"relaxation_and_ground_state": ["The learned potential PET-OMat, first guess at the structure, which DFT may not use (6 atoms): 10 s on 4 vCPUs (AMD EPYC).", "r²SCAN single point, 5 runs (6 atoms): from 13 s (480 k-points, light settings) to 24 s (1,458 k-points) on 4 vCPUs, summing to 84 s.", "r²SCAN relaxation (6 atoms, 600 k-points, 8 steps): 14 s on 16 vCPUs (AMD EPYC).", "r²SCAN single point with band energies (6 atoms, 735 k-points, bands at 860 k-points): 14 s on 16 vCPUs (AMD EPYC).", "Together these used 14 vCPU-minutes."]}}